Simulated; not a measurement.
{"title": "H(g) + H* → H₂(g), at a surface Si atom at a step's edge on H-covered 4H-SiC(000-1) with bilayer steps", "sort": "abstraction by a radical", "process": "epitaxy on 4H-SiC from the vapour, or its doping, pretreatment or contamination", "equation": "H(g) + H* → H₂(g)", "surface": "H-covered 4H-SiC(000-1) with bilayer steps: the face that ends in C, with a strip of the top bilayer, four zigzag chains wide, that runs along ⟨11-20⟩ and repeats every eight. The slab is two atomic layers thinner between the strips. The site is at the edge that ends in atoms with one dangling bond each. At the other edge, a top atom of Si is bonded to the lower terrace, and one of C bears two H. The terraces are far narrower than an off-axis wafer's, and only one of the polytype's two sorts of bilayer is on top. Each dangling bond bears H. The site is a surface Si atom at a step's edge. In the equation, * marks a group on the surface.", "molecules": ["atomic hydrogen"], "series": [{"series": "abstraction by a radical, as the face changes (reaction: H(g) + H* → H₂(g); crystal: 4H-SiC; cover of the other sites: H)", "what_changes": "the face", "here": "(000-1) with bilayer steps, at a surface Si atom at a step's edge"}, {"series": "abstraction by a radical, as the reaction changes (crystal: 4H-SiC; face: (000-1) with bilayer steps; cover of the other sites: H; at a surface Si atom at a step's edge)", "what_changes": "the reaction", "here": "H(g) + H* → H₂(g)"}], "method": {"slab": "The slab has 6 atomic layers, and was built at the bulk's r²SCAN+rVV10 lattice constants. Its lowest two layers are held, as is the underside's ending of H. The top's reconstruction and cover were chosen, and weren't tested against others. For this record DFT relaxed all but the 96 held atoms of the slab's 232 (Si₈₀C₈₀H₇₂), in a periodic cell of 12.30 by 21.30 Å at 90° (2.62 nm²) that is 20 Å high.", "dft": "Plane-wave PAW DFT in our DFT code, with a cutoff of 510 eV (around which the plane waves fade out), the single k-point (0.25, 0.25), Gaussian smearing of 0.02 eV and a dipole correction. Each gas is one molecule in a box, at the same cutoff. Structures were converged on r²SCAN+rVV10's own forces, to 0.03 eV/Å unless a doubt says otherwise, by our optimiser, in which a learned potential only chooses the next point. Each energy is then a single point with a search for lower electronic states, magnetic ones included. The values in HSE06-D3(BJ), rev-vdW-DF2, RPBE and ωB97M-V are such single points on r²SCAN+rVV10's structures, and not those methods' own minima or saddles. RPBE has no dispersion term, so can put a state that dispersion binds, as it does a large adsorbed molecule, far too high.", "search": "The radical was set down by rule at the most open site, and the path was sought in DFT from there. That came after searches with a learned potential had given no path. Another path, or another reaction altogether, may exist.", "clusters": "A value “on a cluster” is the slab's in ωB97M-V, plus the named method's less ωB97M-V's on C3H11Si, which is cut from each structure around the reacting atoms, with H on its 7 cut bonds. A gas is its own cluster. Those runs are our DFT code's, all-electron and scalar-relativistic, with the functionals in x2c-TZVPPall with added diffuse functions, and with no counterpoise correction. CCSD(T) is on restricted Hartree–Fock orbitals, with a frozen core and frozen natural orbitals, in x2c-TZVPPall, and MP2 adds the step to x2c-QZVPPall with diffuse functions, without extrapolating. Whatever the cluster leaves out, such as most of a molecule's binding by dispersion, stays the hybrid's. As a test of the cut, the change from r²SCAN+rVV10 to ωB97M-V in the reaction energy differs by 0.03 eV between cluster and slab, or 4% of that value.", "zero_point_terms": "They are harmonic, from the vibrations of 8 atoms at and around the reacting bonds, with all the others held. Each is for r²SCAN+rVV10's own states, and needn't suit a method whose value is between others.", "warnings": "The optimiser's points go through the program's interface for dynamics, which can warn of a trajectory's energy whenever the search jumps to an unrelated structure. A real change of electronic state at a given structure shows against its single point, and is then listed as a doubt."}, "known_errors": ["This sort of step missed our check against measurements. Against 3 measured activation energies for an H atom to take hydrogen from silicon or diamond, with zero-point terms added and the lowest of our mechanisms for each, r²SCAN+rVV10 was off by 0.15 eV on average (131% of their mean size), and too low in each. Most of that error is diamond's, as silicon has almost no barrier.", "On our structures, mostly of non-metals, VASP's single points repeated 133 of r²SCAN+rVV10's barriers to 0.008 eV on average (1% of their mean size), and 159 reaction energies to 0.012 eV (1%). A finer k-mesh moved such values by under 0.01 eV on average (under 1%), and by 0.17 eV at most.", "Energies are electronic ones, extrapolated to no smearing, with no zero-point, thermal or entropy terms and no spin–orbit coupling. They hold for this slab and coverage, and the slab's size wasn't varied for this case."], "reacting_bonds": {"site_and_mechanism": "the radical bonds to the H atom", "bonds_to_form": ["H233–H231"], "bonds_to_break": ["Si19–H231"]}, "outcome": "No barrier was found along this path. DFT followed it downhill to the reacted state. It starts 0.10 eV below the reactants apart, with the gas's nearest atom 2.0 Å from one of the surface's. The path's largest rise is from the path's end to the products apart.", "values": [{"quantity": "barrier from the path's start to its end", "definition": "No saddle was found, in r²SCAN+rVV10. The other methods didn't test that.", "eV": {"r²SCAN+rVV10": 0.0}}, {"quantity": "largest rise", "definition": "Each method's own largest rise from one state to a later one, between the reactants and the products, among the states that it calculated. In r²SCAN+rVV10 it's from the path's end to the products apart.", "eV": {"r²SCAN+rVV10": 0.06, "CCSD(T) on a cluster": 0.08, "HSE06-D3(BJ)": 0.09, "rev-vdW-DF2": 0.07, "RPBE": 0.0, "ωB97M-V": 0.07}, "agreement": "The slab's 4 methods with dispersion span 0.03 eV.", "zero_point_term_to_add_eV": {"r²SCAN+rVV10": -0.06}}, {"quantity": "reaction energy", "definition": "The energy of the products apart less that of the reactants apart. It's negative where the step releases energy. The surface after was relaxed from this path's end, and may not be in its lowest form.", "eV": {"r²SCAN+rVV10": -0.77, "CCSD(T) on a cluster": -0.62, "HSE06-D3(BJ)": -0.61, "rev-vdW-DF2": -0.89, "RPBE": -0.89, "ωB97M-V": -0.54}, "agreement": "The slab's 4 methods with dispersion agree on the sign, and span 0.35 eV, or 45% of r²SCAN+rVV10's value. RPBE, without dispersion, has the same sign as r²SCAN+rVV10.", "zero_point_term_to_add_eV": {"r²SCAN+rVV10": 0.03}}, {"quantity": "reaction energy before anything leaves", "definition": "The energy of the path's end less that of the reactants apart.", "eV": {"r²SCAN+rVV10": -0.83, "CCSD(T) on a cluster": -0.7, "HSE06-D3(BJ)": -0.7, "rev-vdW-DF2": -0.97, "RPBE": -0.88, "ωB97M-V": -0.61}, "agreement": "The slab's 4 methods with dispersion agree on the sign, and span 0.36 eV, or 43% of r²SCAN+rVV10's value. RPBE, without dispersion, has the same sign as r²SCAN+rVV10.", "zero_point_term_to_add_eV": {"r²SCAN+rVV10": 0.09}}, {"quantity": "desorption energy of what leaves", "definition": "The energy of the products apart less that of the path's end. It includes the surface's relaxation afterwards, and no barrier to it was searched for.", "eV": {"r²SCAN+rVV10": 0.06, "CCSD(T) on a cluster": 0.08, "HSE06-D3(BJ)": 0.09, "rev-vdW-DF2": 0.07, "RPBE": -0.01, "ωB97M-V": 0.07}, "agreement": "The slab's 4 methods with dispersion agree on the sign, and span 0.03 eV.", "zero_point_term_to_add_eV": {"r²SCAN+rVV10": -0.06}}], "states": {"about": "All of these are r²SCAN+rVV10's, unless a key names another method. An atom's number is its place in the cell, and a bonded neighbour is any atom within about 1.3 times the sum of the covalent radii, which at a saddle can be a mere contact. Energies count from the surface before the step, with any arriving gas far away. Stiff vibrations are the harmonic ones above 1300 cm⁻¹, of the atoms around the reacting bonds alone. Atoms' moments are Hirshfeld's. A slab's gap and edges are those of the whole thin slab at its k-points, surface states and underside included, so they aren't the material's own. Those points omit Γ, so they can overstate even the slab's gap, and serve only to compare states. Where a molecule has no bound empty level, its LUMO is a state of its box. The dipole is the whole cell's, and is positive where its positive end is on top.", "in_order": [{"state": "the surface before the step", "is": "a minimum", "lengths_Å": {"Si19–H231": 1.5}, "stiff_vibrations_per_cm": [2132, 3007, 3007], "bonded_neighbours_Å": {"Si19": "H231 1.50, C3 1.87, C2 1.87, C47 1.88", "H231": "Si19 1.50"}, "bader_charges_e": {"Si19": 2.88, "H231": -0.71}, "gap_eV": {"r²SCAN+rVV10": 3.29, "HSE06-D3(BJ)": 3.9}, "band_edges_from_the_vacuum_eV": {"r²SCAN+rVV10": {"highest_filled": -4.54, "lowest_empty": -1.25}, "HSE06-D3(BJ)": {"highest_filled": -4.94, "lowest_empty": -1.04}}, "dipole_e_Å": 2.49}, {"state": "the arriving gas", "is": "an atom of H", "bonded_neighbours_Å": {"H233": "none"}, "bader_charges_e": {"H233": 0.0}, "moments_muB": {"molecule": 1.0, "H233": 1.0}}, {"state": "the path's start", "is": "no minimum, but the point from which DFT's free relaxation began, as a rule placed it", "energy_eV": -0.1, "lengths_Å": {"H233–H231": 2.01, "Si19–H231": 1.51}}, {"state": "the path's end", "is": "a minimum", "energy_eV": -0.83, "lengths_Å": {"H233–H231": 0.75, "Si19–H231": 3.35}, "stiff_vibrations_per_cm": [3016, 3016, 4335], "bonded_neighbours_Å": {"Si19": "C2 1.87, C3 1.87, C47 1.88", "H231": "H233 0.75", "H233": "H231 0.75"}, "bader_charges_e": {"Si19": 2.15, "H231": 0.01, "H233": -0.03}, "moments_muB": {"cell": 1.0, "Si19": 0.56}, "gap_eV": {"r²SCAN+rVV10": 1.85, "HSE06-D3(BJ)": 2.28}, "dipole_e_Å": 2.48}, {"state": "the surface after the step", "is": "a minimum", "stiff_vibrations_per_cm": [3015, 3015], "bonded_neighbours_Å": {"Si19": "C3 1.87, C2 1.87, C47 1.88"}, "bader_charges_e": {"Si19": 2.14}, "moments_muB": {"cell": 1.0, "Si19": 0.58}, "gap_eV": {"r²SCAN+rVV10": 1.86, "HSE06-D3(BJ)": 2.3}, "band_edges_from_the_vacuum_eV": {"r²SCAN+rVV10": {"highest_filled": -3.77, "lowest_empty": -1.91}, "HSE06-D3(BJ)": {"highest_filled": -4.07, "lowest_empty": -1.77}}, "dipole_e_Å": 2.49}, {"state": "the leaving gas", "is": "a molecule of H₂", "lengths_Å": {"H233–H231": 0.74}, "stiff_vibrations_per_cm": [4433], "bonded_neighbours_Å": {"H231": "H233 0.74", "H233": "H231 0.74"}, "bader_charges_e": {"H231": 0.0, "H233": 0.0}, "homo_lumo_gap_eV": {"r²SCAN+rVV10": 10.91, "HSE06-D3(BJ)": 11.49}}]}, "structures": {"about": "Positions in Å of the reacting groups and the atoms that hold them, with the vacuum along +z. The slab is periodic in its plane, so two bonded atoms may be printed a cell apart. The minima and saddles are r²SCAN+rVV10's.", "the path's start": "C2 4.61 9.73 13.12; C3 7.69 9.73 13.12; Si19 6.15 8.87 12.51; C47 6.15 8.87 10.63; H231 6.16 7.46 13.06; H233 6.34 5.73 14.06", "the path's end": "C2 4.61 9.73 13.13; C3 7.69 9.73 13.13; Si19 6.15 8.87 12.50; C47 6.15 8.88 10.62; H231 6.15 5.80 13.83; H233 6.16 5.12 14.14"}, "run_times": ["relaxations with the learned potential PET-MAD and D3(BJ) (232 atoms): 38 s on 8 vCPUs (Intel Xeon).", "search for the step's paths with the learned potential PET-MAD and D3(BJ), 2 runs (233 atoms): 1,571 to 4,773 s each on 16 vCPUs (Intel Xeon).", "search for the lowest product with the learned potential PET-MAD and D3(BJ), 2 runs (233 atoms): 176 to 185 s each on 16 vCPUs (AMD EPYC, Intel Xeon).", "r²SCAN+rVV10 relaxation in our DFT code, with the learned potential PET-MAD choosing the steps, 3 runs (231 to 232 atoms): 95 to 441 s each on 16 vCPUs (AMD EPYC).", "r²SCAN+rVV10 single point in our DFT code, with a search for lower electronic states, 5 runs (231 to 233 atoms): 111 to 312 s each on 16 vCPUs (AMD EPYC).", "r²SCAN+rVV10 relaxation of a molecule in our DFT code, with the learned potential PET-MAD choosing the steps, 3 runs (1 to 2 atoms): 11 to 35 s each on 8 vCPUs (AMD EPYC, Intel Xeon).", "r²SCAN+rVV10 single point of a molecule in our DFT code, with a search for lower electronic states, 3 runs (1 to 2 atoms): 15 to 34 s each on 8 vCPUs (AMD EPYC, Intel Xeon).", "rev-vdW-DF2 single point of a molecule in our DFT code, with a search for lower electronic states, 3 runs (1 to 2 atoms): 9 to 14 s each on 8 vCPUs (AMD EPYC).", "RPBE single point of a molecule in our DFT code, with a search for lower electronic states, 3 runs (1 to 2 atoms): 5 to 8 s each on 8 vCPUs (AMD EPYC).", "HSE06-D3(BJ) single point of a molecule in our DFT code, with a search for lower electronic states, 3 runs (1 to 2 atoms): 8 to 15 s each on 8 vCPUs (AMD EPYC).", "ωB97M-V single point of a molecule in our DFT code, with a search for lower electronic states, 3 runs (1 to 2 atoms): 18 to 43 s each on 8 vCPUs (AMD EPYC).", "rev-vdW-DF2 single point in our DFT code, with a search for lower electronic states, 2 runs (231 to 232 atoms): 72 to 108 s each on 16 vCPUs (AMD EPYC).", "RPBE single point in our DFT code, with a search for lower electronic states, 2 runs (231 to 232 atoms): 70 to 87 s each on 16 vCPUs (AMD EPYC).", "HSE06-D3(BJ) single point in our DFT code, with a search for lower electronic states, 2 runs (231 to 232 atoms): 25 s each on one H200.", "ωB97M-V single point in our DFT code, with a search for lower electronic states, 2 runs (231 to 232 atoms): 74 to 75 s each on one H200.", "r²SCAN+rVV10 force constants by finite differences in our DFT code, 4 runs (231 to 233 atoms): 672 to 3,029 s each on 16 vCPUs (AMD EPYC, Intel Xeon).", "r²SCAN+rVV10 force constants by finite differences in our DFT code, 3 runs (1 to 2 atoms): 21 to 30 s each on 8 vCPUs (AMD EPYC).", "r²SCAN+rVV10 search for saddles and their ends in our DFT code, with the learned potential PET-MAD choosing the steps (233 atoms): 3,182 s on 16 vCPUs (AMD EPYC).", "rev-vdW-DF2 single points on 2 structures in our DFT code, with a search for lower electronic states (233 atoms): 833 s on 16 vCPUs (Intel Xeon).", "RPBE single points on 2 structures in our DFT code, with a search for lower electronic states (233 atoms): 238 s on 16 vCPUs (AMD EPYC).", "HSE06-D3(BJ) single points on 2 structures in our DFT code, with a search for lower electronic states (233 atoms): 49 s on one H100.", "ωB97M-V single points on 2 structures in our DFT code, with a search for lower electronic states (233 atoms): 157 s on one H100.", "single points of a molecule or a capped cluster in HSE06-D3(BJ), ωB97M-V, r²SCAN+rVV10, in a triple-zeta basis, in our DFT code, 5 runs (1 to 15 atoms): 3 to 15 s each on 8 vCPUs (AMD EPYC, Intel Xeon).", "CCSD(T) of a molecule or a capped cluster in a triple-zeta basis, with MP2 in a quadruple-zeta one, in our DFT code, 5 runs (1 to 15 atoms): 2 to 274 s each on 8 vCPUs (AMD EPYC, Intel Xeon)."]}